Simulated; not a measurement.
{"formula": "BSeS", "space_group": "P-1", "property": "band gap", "method": {"name": "HSE06, without phonons or spin–orbit coupling, but for the values that name the coupling", "program": "dft", "known_error": "In our tests on 150 semiconductors to which it gave 1 to 4 eV, HSE06 missed the measured gap by 0.3 eV on average, and was up to about 1 eV too narrow in ionic ones."}, "notes": ["HSE06's band edges were sought on its k-mesh, at points where the ground state's bands lie at or near their edges, and where its own levels pointed to a narrower gap. So a place that symmetry doesn't fix is usually taken from those bands, and is only rough.", "Coordinates of k are in the reciprocal axes of the conventional cell."], "structure": {"cell": {"a": 4.104, "b": 5.675, "c": 6.256, "alpha": 87.86, "beta": 78.85, "gamma": 71.41}, "sites": [["B", "2i", 0.1336, 0.0655, 0.3499], ["Se", "2i", 0.3621, 0.1929, 0.097], ["S", "2i", 0.1312, 0.7486, 0.4068]], "relaxed_in": "r²SCAN+rVV10", "starting_structure": "a calculated one from the Alexandria database"}, "values": {"band_gap_eV": 2.66, "gap_type": "indirect", "valence_top_at": "zone-boundary point k = (0, 0.5, −0.5)", "conduction_bottom_at": "near k = (0.04, 0.39, 0.09)", "least_direct_gap_eV": 2.87, "least_direct_gap_at": "zone-boundary point k = (0, 0.5, −0.5)", "band_gap_with_spin_orbit_eV": 2.66}, "ground_state": {"method": "r²SCAN+rVV10", "program": "dft", "energy_above_hull_meV_per_atom": 74, "band_gap_eV": 1.95, "magnetic_order": "none"}, "notes_on_the_results": {"notes": ["Spin–orbit coupling doesn't change the gap in r²SCAN on this structure, and so is taken not to change HSE06's."]}, "run_times": {"this_property": ["HSE06 single point with band energies (6 atoms, 84 k-points, bands at 6 k-points): 10 s on 16 vCPUs (AMD EPYC).", "r²SCAN single point, 2 runs (6 atoms): 9 s (84 k-points) and 19 s (315 k-points) on 4 vCPUs (AMD EPYC).", "r²SCAN single point with band energies, 3 runs (6 atoms, 84 k-points): from 9 s (bands at 30 k-points) to 13 s (bands at 236 k-points) on 4 vCPUs (AMD EPYC), summing to 31 s.", "r²SCAN+SOC single point with band energies (6 atoms, 84 k-points, with a search for the band edges over many further k-points): 8 s on 16 vCPUs (AMD EPYC).", "Together these used 8.7 vCPU-minutes.", "Of these, the runs added for a study of the band edges with spin–orbit coupling (methods run: r²SCAN, r²SCAN+SOC) used 6.1 vCPU-minutes.", "A calculation may also rest on runs that weren't added for it."]}}